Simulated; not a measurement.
{"formula": "K2Ca2(SO4)3", "space_group": "P2_13", "property": "orbital make-up of the electronic states", "method": {"name": "r²SCAN, with Löwdin's projections of the states", "program": "our DFT code", "known_error": "In our tests on 61 crystals, our DFT code and VASP agreed within 0.05 eV on a centre and 1 point on a share nine times in ten, but another choice of orbitals often changes a share by 10 to 60% of itself, and typically moves a centre by 0.1 eV, or by 0.3 for an early metal's d and 0.7 for a metal's p."}, "notes": ["Our DFT code projects the states on free atoms' orbitals, made orthogonal by Löwdin's method, and our own script averages over energy, so counts and shares are approximate.", "A shell's centre is the mean energy of the middle 80% of its filled states, over all its element's atoms, and its marks are the means around their 10% and 90% points. Its count includes its share of the bonds, so a formally empty shell has one too.", "What a shell has below the lowest energy that is counted, as in the 2s bands of N, O and F, is left out, so its count can be short.", "Energies are from the valence-band top, and states are counted down to −12 eV, or −17 for K 3p. A shell may have gaps between its marks, so its centre is a mean and needn't be a level. Weight in a distant band can pull a mark far out, and the centre too.", "The shares of the highest filled and the lowest empty state are means over any states that are degenerate with them. Those within 0.3 eV can differ, since a flatter band nearby can outweigh that state.", "The empty d shell of Ca is projected on for the shares, and not for the counts.", "The d shell of Ca is wide enough to take in part of the neighbours' states, so its weight in the filled states can be too high.", "The remaining notes are on the crystal's structure and ground state.", "A real form can lie above another if it is made at high pressure or temperature. DFT can also misrank two forms, as r²SCAN puts rutile above anatase, and hcp Co above bcc.", "The gap in r²SCAN is typically 20 to 30% too narrow, by our tests."], "caution": "Some of these results are doubtful; see the notes after them.", "values": {"filled_shells": {"K 3p": {"electrons_per_atom": 6.0, "centre_eV": -11.18, "lower_mark_eV": -11.2, "upper_mark_eV": -11.1}, "S 3p": {"electrons_per_atom": 1.2, "centre_eV": -5.89, "lower_mark_eV": -6.2, "upper_mark_eV": -4.1}, "O 2p": {"electrons_per_atom": 5.0, "centre_eV": -2.56, "lower_mark_eV": -6.3, "upper_mark_eV": -0.2}}, "shares_within_0.3_eV_of_the_valence_band_top_percent": {"O 2p": 98, "Ca 3d": 1, "the rest": 1}, "shares_within_0.3_eV_of_the_conduction_band_bottom_percent": {"Ca 3d": 6, "O 2p": 2, "the rest": 92}, "shares_of_the_highest_filled_state_percent": {"O 2p": 99, "the rest": 1}, "shares_of_the_lowest_empty_state_percent": {"Ca 3d": 5, "O 2p": 1, "the rest": 94}}, "structure": {"cell": {"a": 10.48}, "sites": [["K", "4a", 0.0515, 0.0515, 0.0515], ["K", "4a", 0.8115, 0.8115, 0.8115], ["Ca", "4a", 0.3274, 0.3274, 0.3274], ["Ca", "4a", 0.5866, 0.5866, 0.5866], ["S", "12b", 0.0069, 0.2298, 0.374], ["O", "12b", 0.0156, 0.1028, 0.3125], ["O", "12b", 0.0215, 0.0873, 0.7248], ["O", "12b", 0.0373, 0.8259, 0.219], ["O", "12b", 0.0752, 0.8668, 0.7675]], "relaxed_in": "r²SCAN", "starting_structure": "a measured one from the Crystallography Open Database"}, "ground_state": {"method": "r²SCAN", "program": "our DFT code", "energy_above_hull_meV_per_atom": 16, "magnetic_order": "none"}, "notes_on_the_results": {"notes": ["The highest energy at which K 3p holds most of the states is −11.12 eV, and the next band begins 2.15 eV above that.", "The rest of the states lies in shells that aren't named, such as most elements' outer s, or in no orbital, as between the atoms. At the conduction-band bottom it is so large that the named shells are a poor description. Most metals' empty p shells aren't projected on, so their neighbours' counts and shares take in part of that weight.", "The remaining notes are on the crystal's structure and ground state.", "Another structure of this formula, one from the Materials Project in space group P2_12_12_1, lies 10 meV per atom below the crystal."]}, "run_times": {"this_property": ["Our DFT code, r²SCAN single point with density of states, 2 runs (76 atoms, 3×3×3 k-mesh, 6×6×6 k-mesh for the density of states): 4.3 to 11 min each on 16 vCPUs.", "Of these, the runs added for the analysis of the shells (methods run: r²SCAN) used 68 vCPU-minutes.", "Of these, the runs added for the analysis of the band edges (methods run: r²SCAN) used 3.1 vCPU-hours.", "A calculation may also rest on runs that weren't added for it."]}}